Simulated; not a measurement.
{"film": "amorphous Ga–Zn oxide (Ga:Zn = 5:1)", "defect": "an oxygen vacancy", "method": "Plane-wave PAW DFT in VASP 6.6.1, with the potentials In_d, Ga_d_GW, Zn, O and H, at 450 eV, in a periodic amorphous cell of about 72 metal atoms, made self-consistent at the one k-point (¼, ¼, ¼). Each run begins with a rough one in PBEsol, which in a charged cell gives a BRMIX warning, as it starts from neutral atoms. Every run is a single point at a structure that r²SCAN relaxed in our DFT code, in a cell that a learned potential had quenched. A defect's structure is a minimum from a search about one site. It needn't be the lowest there, nor its charge the stable one. The cell has one defect for about 100 O, and a uniform background cancels any charge. Its O are matched to the perfect film's by the least movement, which also names any vacant site, and a distance from the defect is from the nearest of that site and its H. The O K edge is the absorption of X-rays by one O's 1s electron, in the dipole approximation, as the mean of three polarisations. The cell is made self-consistent, without spin, with a whole 1s electron or half of one taken from that O and from the cell, in the meta-GGA r²SCAN or LAK. With that density held, the empty levels are found at four special k-points. A line's energy is its level, plus the cost in total energy of the whole hole in the same functional, plus one constant for each method, which puts crystalline ZnO's highest peak at 537.6 eV, the median of seven published spectra, which span 1.1 eV. Lines are Gaussians, 1 eV wide at half height, and there are no vibrations or excitations of a second electron. Everything is for 528 to 548 eV. The edge is where the cross-section first reaches 0.25 Mb, the mean energy is weighted by it, and a peak is a maximum that stands out by 3% of the highest. An initial-state shift is the depth of r²SCAN's 1s level with no hole, less the mean in the perfect cell. For that, the levels of the half of the atoms that lie furthest from the defect are aligned with the perfect cell's. The O is the hydroxyl's, or at a vacancy the one within 4 Å whose level the vacancy changes most, up or down. It's compared with the O at the same site of the perfect film. A film's spectrum would be the mean over all its O. The initial-state shifts aren't corrected for the charged defect's periodic images or background. In, Ga and Zn count as bonded to O within 2.65, 2.35 and 2.5 Å, and to H within 2.45, 2.2 and 2.25, and H to O within 1.3.", "film's_making": "The film is modelled by 8 cubic, periodic and stoichiometric cells of 174 atoms, with no surface and no hydrogen of their own. A learned potential cooled each from a melt, at 10 K/ps from 1,900 to 700 K, at no pressure. r²SCAN relaxed the cells to zero pressure, though a cube keeps a shear stress of about 1 GPa, and aged them: it put a vacancy (neutral, and +2) or a proton at each O, or a hydride beside each metal atom, relaxed, undid that and relaxed again, and kept any form that was over 0.04 eV lower with no O–O or metal–metal bond. A wider search can still find lower ones. A sputtered or ALD film isn't made so, and its structure may differ.", "known_errors": "At three sites in r²SCAN with a whole hole, a 3×3×3 mesh in place of the four k-points changed the cross-section by 1% on average, and moved the edge and peaks by at most 0.1 eV, though a faint peak can come or go. No larger cell was tried, and no second code has repeated a spectrum.", "lab_check": "Six measured peaks of crystalline β-Ga₂O₃, In₂O₃ and Mg(OH)₂ were compared with our nearest ones. On the scale that we had fixed beforehand, from the highest peaks of ZnO and MgO, r²SCAN's with a whole hole were 1.0 eV off on average, or 30% of the peaks' spacing, which misses our bar of 15%. That matched different peaks of MgO, so after seeing the spectra we set the scale here on ZnO alone. On it the miss is 0.5 eV (15%) with a whole hole in either functional, which is no fresh test. Half a hole does as well on the oxides, but gives no separate first peak in the hydroxide. The heights weren't checked, and we found no measured spectrum of a film like these or of a defect.", "series": "O K edges: oxygen vacancies in amorphous Ga–Zn oxide (Ga:Zn = 5:1)", "cell": {"name": "cell 4, site 147", "atoms_with_no_defect": "Ga60 Zn12 O102", "side_Å": 12.78, "film's_density_g/cm³": 5.2}, "charge": "+2", "metals_about_the_vacant_site_in_the_perfect_film": "Ga3", "atoms_within_4_Å_of_the_defect_or_described_below,_by_their_numbers_in_this_cell,_xyz_in_Å": "the vacant site: 0.00 0.00 0.00; O 160: 0.72 1.17 0.34; Ga 52: 1.49 -0.46 0.00; O 121: 0.61 -1.94 -0.48; Ga 33: -0.72 1.68 1.28; Ga 26: -0.84 -1.91 -1.50; O 159: -1.79 0.36 2.06; O 104: 2.52 0.38 -1.37; O 112: -0.76 -0.64 -2.88; O 75: -2.22 2.12 0.25; O 157: -2.42 -2.01 -0.55; O 86: 2.87 -0.83 1.18; Ga 19: 2.26 2.18 -0.85; O 90: 0.80 -0.68 3.26; Ga 27: -1.01 -0.91 3.17; O 140: -1.60 -2.39 2.22; Ga 25: -3.01 -1.88 1.21; O 134: 1.08 3.28 -1.61; Ga 30: -3.46 1.16 1.27; O 88: -1.54 2.42 -2.67; Ga 6: -1.84 0.75 -3.40", "about_this_form": ["A wider search in r²SCAN has since found a lower form at this site and charge.", "The film doesn't go back once this defect is undone, so its changes include a lasting rearrangement."], "O": "atom 121", "is": "the most changed O within 4 Å", "neighbours_(and_how_many_O_each_metal_has)": "Ga at 1.77 Å (4 O), Ga at 1.79 Å (4 O)", "from_the_defect_Å": 2.09, "in_the_perfect_film": "Ga at 1.89 Å (4 O), Ga at 1.90 Å (4 O), Ga at 1.96 Å (4 O)", "moved_from_there_Å": 1.03, "initial-state_shift_in_r²SCAN_eV": -0.21, "of_which_the_change_from_the_perfect_film_eV": -0.67, "absorption_in_the_perfect_film": {"cross-section_in_Mb_at_every_0.5_eV_from_528_eV": {"r²SCAN, whole hole": "0.00 0.00 0.00 0.00 0.00 0.00 0.00 0.00 0.02 0.09 0.29 0.79 1.32 1.45 1.27 1.01 0.82 0.76 0.75 0.76 0.73 0.66 0.60 0.65 0.65 0.57 0.50 0.47 0.45 0.43 0.40 0.36 0.33 0.32 0.33 0.33 0.30 0.30 0.32 0.35 0.36", "r²SCAN, half a hole": "0.00 0.00 0.00 0.00 0.00 0.00 0.00 0.01 0.04 0.10 0.25 0.52 0.86 1.18 1.28 1.20 1.12 0.99 0.98 1.01 0.96 0.81 0.79 0.84 0.77 0.70 0.67 0.63 0.59 0.59 0.53 0.46 0.42 0.41 0.41 0.38 0.36 0.36 0.38 0.38 0.38", "LAK, whole hole": "0.00 0.00 0.00 0.00 0.00 0.00 0.00 0.01 0.03 0.10 0.33 0.87 1.33 1.37 1.20 0.97 0.80 0.74 0.70 0.70 0.68 0.62 0.58 0.64 0.65 0.58 0.51 0.46 0.43 0.41 0.38 0.35 0.32 0.31 0.32 0.32 0.31 0.31 0.32 0.34 0.36"}, "peaks_in_eV_(and_Mb)": {"r²SCAN, whole hole": "534.4 (1.45), 539.7 (0.67)", "r²SCAN, half a hole": "534.9 (1.28), 537.5 (1.01), 539.4 (0.84)", "LAK, whole hole": "534.3 (1.39), 539.8 (0.66)"}, "edge_eV": {"r²SCAN, whole hole": 532.94, "r²SCAN, half a hole": 532.99, "LAK, whole hole": 532.88}, "mean_energy_eV": {"r²SCAN, whole hole": 538.61, "r²SCAN, half a hole": 539.04, "LAK, whole hole": 538.58}}, "absorption_with_the_defect": {"cross-section_in_Mb_at_every_0.5_eV_from_528_eV": {"r²SCAN, whole hole": "0.00 0.00 0.00 0.00 0.00 0.01 0.06 0.24 0.35 0.46 0.73 0.96 1.11 1.11 1.02 0.96 0.86 0.70 0.61 0.62 0.62 0.62 0.55 0.43 0.36 0.34 0.33 0.32 0.35 0.37 0.35 0.35 0.37 0.37 0.37 0.39 0.39 0.38 0.39 0.40 0.39", "r²SCAN, half a hole": "0.00 0.00 0.00 0.00 0.00 0.01 0.05 0.13 0.26 0.43 0.59 0.75 0.90 1.00 1.12 1.17 1.13 0.99 0.91 0.85 0.83 0.85 0.77 0.62 0.51 0.45 0.40 0.41 0.43 0.43 0.43 0.45 0.43 0.41 0.42 0.44 0.42 0.43 0.44 0.44 0.42", "LAK, whole hole": "0.00 0.00 0.00 0.00 0.00 0.01 0.10 0.27 0.31 0.45 0.78 1.03 1.18 1.11 0.94 0.86 0.79 0.67 0.60 0.61 0.62 0.62 0.52 0.40 0.34 0.34 0.33 0.32 0.34 0.36 0.34 0.34 0.36 0.35 0.35 0.37 0.38 0.36 0.37 0.39 0.39"}, "peaks_in_eV_(and_Mb)": {"r²SCAN, whole hole": "534.2 (1.13)", "r²SCAN, half a hole": "535.6 (1.18), 543.5 (0.45)", "LAK, whole hole": "534.1 (1.19)"}, "edge_eV": {"r²SCAN, whole hole": 531.54, "r²SCAN, half a hole": 531.97, "LAK, whole hole": 531.43}, "mean_energy_eV": {"r²SCAN, whole hole": 538.32, "r²SCAN, half a hole": 538.68, "LAK, whole hole": 538.23}}, "change_from_the_perfect_film_eV": {"edge": {"r²SCAN, whole hole": -1.4, "r²SCAN, half a hole": -1.02, "LAK, whole hole": -1.44}, "mean energy": {"r²SCAN, whole hole": -0.29, "r²SCAN, half a hole": -0.36, "LAK, whole hole": -0.35}}, "run_times": ["r²SCAN ground state, with core levels and field gradients, in VASP, 2 runs (173 to 174 atoms): 527 to 557 s each on 16 vCPUs (AMD EPYC, Intel Xeon).", "r²SCAN single point with a core hole, and its absorption at that density, in VASP, 2 runs (173 to 174 atoms): 2,031 to 2,493 s each on 16 vCPUs (Intel Xeon).", "r²SCAN single point with half a core hole, and its absorption at that density, in VASP, 2 runs (173 to 174 atoms): 1,707 to 2,503 s each on 16 vCPUs (AMD EPYC).", "LAK single point with a core hole, and its absorption at that density, in VASP, 2 runs (173 to 174 atoms): 2,477 to 2,615 s each on 16 vCPUs (AMD EPYC).", "LAK ground state, with core levels and field gradients, in VASP, 2 runs (173 to 174 atoms): 849 to 899 s each on 16 vCPUs (AMD EPYC, Intel Xeon)."]}